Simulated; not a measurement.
{"formula": "Sc8CP3Te3", "space_group": "R-3m", "property": "plasma frequency and Fermi velocity", "method": {"name": "r²SCAN", "program": "The DFT code and BoltzTraP2 26.3.1", "known_error": "In our tests on 28 metals, its plasma frequencies missed the measured ones by 13% in the median and were mostly too high, most of all in the magnets Fe and FeSn, at 1.7 and 2.6 times the measured."}, "notes": ["BoltzTraP2 interpolated the bands from 489 irreducible k-points. The sums over the Fermi surface are at 300 K, without spin–orbit coupling. The plasma frequency is Drude's, unscreened. All electrons are taken to have one mean free path λ, which isn't calculated. Correlations that make electrons heavier are left out."], "values": {"plasma_frequency_eV": 2.67, "rms_fermi_velocity_1e5_m_per_s": 2.77, "resistivity_times_mean_free_path_1e-16_ohm_m2": 21.5, "lowest_plasma_frequency_eV": 1.61, "highest_plasma_frequency_eV": 3.06, "resistivity_times_mean_free_path_along_best_axis_1e-16_ohm_m2": 16.5, "resistivity_times_mean_free_path_along_worst_axis_1e-16_ohm_m2": 53.3}, "structure": {"cell": {"a": 7.62, "c": 20.055}, "sites": [["Sc", "6c", 0, 0, 0.267], ["Sc", "18h", 0.1483, 0.8517, 0.0622], ["C", "3a", 0, 0, 0], ["P", "9e", 0.5, 0, 0], ["Te", "9d", 0.5, 0, 0.5]], "relaxed_in": "r²SCAN", "starting_structure": "a calculated one from the Alexandria database"}, "ground_state": {"method": "r²SCAN", "program": "dft", "energy_above_hull_meV_per_atom": 90, "magnetic_order": "none"}, "notes_on_the_results": {"notes": ["The plasma frequency is 3.06 eV in the ab plane and 1.61 along c, with a root mean square of 2.67. On their own k-mesh, these sums have 0.79 states per eV and atom at the Fermi level.", "The resistivity times λ is 16.5 × 10⁻¹⁶ Ω m² in the ab plane and 53.3 along c, with a harmonic mean of 21.5."]}, "run_times": {"this_property": ["r²SCAN single point with band energies, 7 runs (15 atoms, 5×5×5 k-mesh): from 7 s (bands at 32 k-points) to 67 s (bands at 320 k-points) on 16 vCPUs, summing to 3.3 min.", "BoltzTraP2, band interpolation and Boltzmann transport, 4 runs (15 atoms, 5 bands): from 2 s (32 irreducible k-points) to 4 s (489 irreducible k-points) on 4 vCPUs (Intel Xeon), summing to 12 s.", "Together these used 54 vCPU-minutes."]}}